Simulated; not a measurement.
{"formula": "SrCd2Sb2", "space_group": "P-3m1", "property": "relaxed structure and ground state", "method": {"name": "PBE", "program": "dft", "in_general": "The crystal is relaxed with density functional theory in a plane-wave PAW code, using PBE, a GGA functional, with spin. DFT starts from a learned potential's guess (PET-MAD or PET-OMat) where that lies near the starting structure, and from the starting structure too where the guess goes far. A few collinear magnetic orders are tried wherever a moment survives, and the relaxation keeps the starting symmetry unless such an order lowers it. All this is at 0 K, for perfectly ordered crystals, without zero-point energy, spin–orbit coupling, a Hubbard U or long-range dispersion forces."}, "structure": {"cell": {"a": 4.792, "c": 7.894}, "sites": [["Sr", "1a", 0, 0, 0], ["Cd", "2d", "1/3", "2/3", 0.3677], ["Sb", "2d", "1/3", "2/3", 0.7501]], "relaxed_in": "PBE", "starting_structure": "a measured one from the Crystallography Open Database", "before_relaxation": {"space_group": "P-3m1", "cell": {"a": 4.709, "c": 7.822}, "sites": [["Sr", "1a", 0, 0, 0], ["Cd", "2d", "1/3", "2/3", 0.3692], ["Sb", "2d", "1/3", "2/3", 0.7492]]}}, "values": {"volume_Å3_per_atom": 31.39, "density_g_per_cm3": 5.88, "formation_energy_eV_per_atom": -0.519, "band_gap_eV": 0.0, "magnetic_order": "none"}, "measured": ["Measured at an unlisted temperature: a = 4.709 Å and c = 7.822 Å (Zeitschrift für Naturforschung B 33, 382, 1978; COD 7221362). The relaxed volume is 4.5% larger. In the measured cell, the relaxed fractional coordinates put every atom within 0.02 Å of its measured place."], "notes_on_the_results": {"notes": ["Relaxed SrCd₂Sb₂: space group P-3m1, 5 atoms in the primitive cell, 31.39 Å³ per atom, 5.88 g/cm³", "Neighbours: Sr has 6 Sb at 3.40 Å and 6 Cd at 4.01 Å. Cd has 4 Sb (3 at 2.92 and 1 at 3.02 Å), 3 Cd at 3.47 Å and 3 Sr at 4.01 Å. Sb has 4 Cd (3 at 2.92 and 1 at 3.02 Å) and 3 Sr at 3.40 Å.", "Formation energy: −0.519 eV per atom, from fcc Sr (space group Fm-3m), hcp Cd (space group P6_3/mmc) and rhombohedral Sb (space group R-3m).", "Magnetism: no moments. No lower state came from starting with parallel spins.", "Band gap (PBE): none, as the valence and conduction bands overlap, by at least 0.06 eV. The density of states at the Fermi level, averaged over about 0.1 eV, is under 0.02 per eV per atom."]}, "run_times": {"this_calculation": ["PBE single point, 5 runs (5 atoms): from 6 s (75 k-points, spin-polarised) to 13 s (756 k-points) on 4 vCPUs (Intel Xeon), summing to 44 s.", "PBE relaxation (5 atoms, 288 k-points, 5 steps): 12 s on 4 vCPUs (Intel Xeon).", "PBE single point with band energies, 2 runs (5 atoms, 320 k-points): 8 s (bands at 13 k-points) and 25 s (bands at 190 k-points) on 4 vCPUs (Intel Xeon).", "PBE single point with band energies (5 atoms, 320 k-points, bands at 586 k-points): 11 s on 16 vCPUs (Intel Xeon).", "Together these used 8.9 vCPU-minutes."]}}